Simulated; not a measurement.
{"material": "amorphous SiO₂/largely crystalline HfO₂ with an oxide layer of 75% Y and 25% Nb", "family": "dipole layers between amorphous silica and largely crystalline hafnia", "design": {"dopant": "Nb", "codopant": "Y", "share": 75}, "added_cations_1e14_per_cm2": {"Nb": 1.81, "Y": 5.44}, "method": "Learned potentials made this structure. NEP89 quenched the two films, and PET-MAD relaxed them, and then, with every mass set to 25 u, melted the middle of the stack at 5000 K, held it at 3200 K for 4.5 ps, cooled it to 1400 K in 9 ps and then to 100 K, and relaxed it. r²SCAN at 500 eV (PAW, Γ point, dipole correction) then relaxed it for up to 12 steps, towards 0.12 eV/Å. Atoms tagged 0 stayed where the potentials put them, and those tagged 2 moved as one body. The undoped stacks' and crystalline oxides' values were calculated beforehand in the DFT code, with the same PAW files. A threshold shift is the vacuum step of a blank, which is the same stack with a layer of HfO₂, less this stack's.", "check_against_measurements": "This method missed its check: for six elements, differences between mean shifts were 0.32 V off, where 0.25 was allowed and predicting no change gives 0.44. That supports a large change's direction, and not its size. The other quantities are unchecked. No measured shift was compared for Nb. Measured with Y alone, in other stacks: −0.14 V for 0.1 nm of its oxide, and −0.22 V for 0.7 nm (Zheng et al., IEEE Transactions on Electron Devices, 2022).", "limits": "There is no silicon channel, gate metal or fixed charge, and the layer was put at the interface by hand. The potentials have no explicit long-range electrostatics. PET-MAD's energies favour large dipoles more than r²SCAN's do, so it probably exaggerates differences between layers. The slab's free faces can set its gap. The melt's height is fixed by an assumed volume for each oxide, which the added thickness mostly repeats.", "note": "This is one small glass. Its step scatters from glass to glass by 0.6 to 1.2 V, depending on the layer, so only the mean of many is a prediction. A state's shares are as the DFT code divides it among the atoms, and another division would give other shares.", "zero_of_the_shifts": "The blank only adds HfO₂ to HfO₂, which should shift nothing, yet its vacuum step lies 0.26 ± 0.05 V from that of the stack with no layer, for an unknown cause. So the zero of these shifts is unsure by about that much, and those from the blank were mostly more negative than the measured ones.", "threshold_shift_of_all_cells_V": {"mean": -0.374, "standard_error": 0.071, "cells": 128, "mean_from_the_stack_with_no_layer": -0.109}, "r2SCAN": {"vacuum_step_hafnia_less_silica_eV": -1.288, "slab_gap_eV": 3.108, "highest_filled_state_shares": {"O": 0.93, "Si": 0.0, "Hf": 0.02, "Y": 0.06, "Nb": 0.0}, "lowest_empty_state_shares": {"O": 0.32, "Si": 0.02, "Hf": 0.01, "Y": 0.02, "Nb": 0.63}, "threshold_shift_V": -0.357, "largest_force_left_eV_per_angstrom": 0.085, "dopants": {"Nb": {"effective_coordination_number": 4.88, "oxygen_bond_angstrom": 1.919, "share_of_its_oxygens_on_Si": 0.4, "share_of_its_oxygens_on_Hf": 0.5}, "Y": {"effective_coordination_number": 5.24, "oxygen_bond_angstrom": 2.259, "share_of_its_oxygens_on_Si": 0.44, "share_of_its_oxygens_on_Hf": 0.56}}, "Si_O_Si_bridges": 40, "oxygens_on_one_Si": 15, "O_O_bonds": 0}, "structure_from_the_learned_potentials": {"cell_angstrom": [10.5, 10.5, 29.0], "elements": "O Si Si O O Si Si O O Si O O Si O O O O O Si O O O O O O O O O Si O O Si O O O Si Si O O O Si O O O Si O O Si O O Si Si Si O Si O O O O Si O O Si Si Si O Si Si O O O O O O Hf O Hf Hf O O O O Hf Hf O Hf O O O O O O Hf Hf O O Hf Hf O O Hf O O Hf Hf O O O O Hf Hf O O Hf O O Hf O O O O O Hf O O Hf O Hf O Hf O O O O Hf O O O Hf O O O O Hf O O Y O O O O O O Y O O Y Y O Y Y O O Nb Nb O", "tags": "0111010000010110100011110101010100000000111101111010001110010101110110011122112221212211122212112211221222211112112111221212121112222212112211211111111111111111111111", "positions_angstrom": [[0.079, 10.281, 7.564], [9.913, 9.398, 13.853], [2.347, 2.498, 15.316], [0.929, 3.336, 9.648], [1.404, 2.57, 7.361], [6.992, 4.096, 8.633], [5.028, 10.358, 6.929], [2.867, 2.865, 5.25], [10.083, 4.404, 7.584], [9.795, 4.608, 5.973], [2.537, 8.238, 8.333], [3.936, 2.187, 14.942], [1.362, 2.436, 5.739], [8.567, 7.517, 11.398], [2.394, 4.295, 11.638], [9.0, 10.304, 5.405], [6.452, 8.001, 9.662], [5.268, 10.115, 8.508], [1.043, 3.939, 8.161], [8.203, 4.44, 5.622], [8.817, 9.201, 9.3], [1.928, 7.617, 16.661], [0.157, 2.714, 11.918], [0.864, 8.874, 10.151], [4.459, 1.349, 6.625], [1.563, 0.848, 10.79], [0.972, 0.906, 5.349], [4.304, 9.372, 10.756], [0.024, 10.211, 5.927], [0.203, 5.225, 12.802], [4.045, 9.175, 6.396], [6.804, 3.819, 11.587], [6.815, 3.069, 7.405], [0.403, 8.743, 5.406], [2.076, 5.134, 7.766], [9.358, 0.05, 8.617], [3.682, 5.298, 7.988], [0.218, 3.483, 5.212], [10.279, 6.094, 5.523], [7.656, 1.917, 5.286], [3.995, 9.746, 12.321], [8.147, 4.648, 11.957], [2.412, 3.647, 16.431], [9.754, 7.775, 13.818], [0.621, 7.326, 6.146], [3.805, 5.336, 9.605], [7.159, 5.59, 8.47], [5.643, 9.403, 9.906], [6.919, 9.892, 10.983], [2.228, 7.192, 5.935], [1.222, 9.854, 11.396], [4.264, 2.882, 6.097], [7.805, 0.562, 6.151], [8.265, 0.832, 7.696], [1.062, 3.897, 12.583], [6.912, 3.301, 10.016], [5.438, 4.676, 11.82], [6.435, 10.212, 6.146], [4.238, 3.925, 7.354], [2.719, 5.735, 10.777], [4.31, 6.599, 7.234], [1.413, 6.37, 9.99], [3.308, 7.849, 6.944], [0.454, 2.006, 10.475], [1.182, 7.707, 9.051], [9.762, 1.184, 9.741], [7.058, 3.302, 5.834], [7.834, 8.523, 10.403], [3.284, 6.705, 11.878], [5.545, 3.432, 5.217], [0.199, 7.421, 7.73], [5.361, 4.477, 14.546], [4.38, 7.368, 20.057], [1.773, 5.378, 18.616], [4.003, 3.917, 22.262], [0.121, 3.92, 23.736], [5.595, 3.024, 15.928], [2.855, 7.098, 18.362], [5.418, 5.672, 21.779], [2.889, 5.667, 21.974], [2.563, 0.416, 23.785], [6.997, 1.905, 15.237], [6.666, 2.166, 23.362], [3.004, 3.78, 18.334], [8.14, 5.667, 21.974], [6.667, 9.166, 23.362], [8.138, 10.204, 17.41], [3.942, 0.65, 20.182], [1.448, 1.247, 15.736], [7.812, 7.415, 23.786], [5.372, 3.92, 23.734], [5.416, 2.17, 21.777], [1.625, 9.845, 16.74], [1.418, 9.164, 23.364], [9.452, 7.578, 20.129], [9.584, 4.031, 20.056], [1.417, 5.666, 23.365], [4.004, 7.417, 22.263], [7.128, 6.604, 13.484], [1.694, 2.745, 19.298], [1.417, 2.166, 23.362], [0.122, 0.42, 23.736], [9.691, 5.68, 17.891], [9.255, 3.917, 22.262], [9.254, 7.418, 22.262], [0.121, 7.421, 23.738], [0.167, 2.171, 21.779], [7.0, 4.358, 16.732], [0.783, 0.407, 18.29], [5.51, 5.495, 19.678], [0.137, 5.919, 19.68], [2.89, 9.166, 21.974], [2.738, 9.223, 18.634], [10.418, 1.999, 19.407], [7.813, 0.416, 23.785], [5.308, 8.607, 17.763], [0.515, 9.224, 19.614], [4.208, 3.829, 20.129], [2.562, 7.414, 23.787], [2.889, 2.169, 21.973], [4.27, 5.566, 18.086], [8.139, 9.168, 21.974], [7.055, 5.972, 15.462], [2.563, 3.916, 23.788], [1.529, 7.429, 19.92], [9.253, 0.418, 22.261], [3.429, 9.822, 15.852], [8.245, 4.337, 18.376], [0.185, 9.474, 15.314], [4.003, 0.418, 22.261], [5.371, 0.421, 23.735], [0.168, 5.671, 21.78], [8.14, 2.168, 21.972], [5.371, 7.42, 23.738], [4.703, 9.413, 19.569], [0.168, 9.17, 21.778], [7.983, 7.387, 16.437], [6.284, 0.15, 19.402], [6.668, 5.666, 23.364], [5.418, 9.17, 21.779], [10.308, 8.524, 17.893], [1.897, 3.215, 13.841], [7.813, 3.916, 23.787], [5.514, 1.978, 19.653], [9.187, 2.565, 17.866], [6.73, 3.655, 19.576], [10.215, 7.103, 16.104], [4.894, 8.823, 13.299], [6.274, 9.937, 15.296], [8.953, 5.511, 14.768], [10.468, 9.903, 12.41], [8.654, 10.378, 14.063], [4.764, 2.548, 17.805], [8.874, 0.98, 16.151], [2.413, 9.466, 12.41], [9.65, 0.278, 20.192], [6.66, 0.448, 13.362], [4.278, 3.007, 12.851], [6.504, 2.48, 12.454], [4.976, 6.521, 13.128], [7.978, 8.411, 18.377], [7.184, 6.17, 18.965], [5.222, 7.031, 15.345], [5.007, 8.862, 15.875], [8.921, 6.149, 12.902], [4.447, 0.784, 12.581]]}, "structure_after_r2SCAN": {"cell_angstrom": [10.5, 10.5, 29.0], "elements": "O Si Si O O Si Si O O Si O O Si O O O O O Si O O O O O O O O O Si O O Si O O O Si Si O O O Si O O O Si O O Si O O Si Si Si O Si O O O O Si O O Si Si Si O Si Si O O O O O O Hf O Hf Hf O O O O Hf Hf O Hf O O O O O O Hf Hf O O Hf Hf O O Hf O O Hf Hf O O O O Hf Hf O O Hf O O Hf O O O O O Hf O O Hf O Hf O Hf O O O O Hf O O O Hf O O O O Hf O O Y O O O O O O Y O O Y Y O Y Y O O Nb Nb O", "tags": "0111010000010110100011110101010100000000111101111010001110010101110110011122112221212211122212112211221222211112112111221212121112222212112211211111111111111111111111", "positions_angstrom": [[0.079, 10.281, 7.564], [9.756, 9.585, 13.756], [2.16, 2.723, 15.24], [0.912, 3.349, 9.638], [1.404, 2.57, 7.361], [6.962, 4.178, 8.566], [5.028, 10.358, 6.929], [2.867, 2.865, 5.25], [10.083, 4.404, 7.584], [9.795, 4.608, 5.973], [2.537, 8.238, 8.333], [3.736, 2.373, 14.89], [1.362, 2.436, 5.739], [8.528, 7.564, 11.335], [2.282, 4.398, 11.589], [9.0, 10.304, 5.405], [6.374, 8.004, 9.685], [5.268, 10.115, 8.508], [1.043, 3.939, 8.161], [8.203, 4.44, 5.622], [8.77, 9.205, 9.258], [1.705, 7.883, 16.555], [0.034, 2.799, 11.862], [0.825, 8.938, 10.102], [4.459, 1.349, 6.625], [1.525, 0.92, 10.772], [0.972, 0.906, 5.349], [4.245, 9.434, 10.766], [0.024, 10.211, 5.927], [0.059, 5.348, 12.711], [4.045, 9.175, 6.396], [6.653, 3.97, 11.538], [6.815, 3.069, 7.405], [0.403, 8.743, 5.406], [2.076, 5.134, 7.766], [9.358, 0.05, 8.617], [3.682, 5.298, 7.988], [0.218, 3.483, 5.212], [10.279, 6.094, 5.523], [7.656, 1.917, 5.286], [3.876, 9.851, 12.309], [8.002, 4.761, 11.947], [2.162, 3.934, 16.286], [9.553, 7.964, 13.747], [0.621, 7.326, 6.146], [3.767, 5.374, 9.599], [7.154, 5.654, 8.299], [5.585, 9.42, 9.92], [6.871, 9.93, 10.945], [2.228, 7.192, 5.935], [1.136, 9.926, 11.352], [4.264, 2.882, 6.097], [7.805, 0.562, 6.151], [8.265, 0.832, 7.696], [0.918, 4.022, 12.492], [6.809, 3.461, 9.975], [5.286, 4.812, 11.76], [6.435, 10.212, 6.146], [4.238, 3.925, 7.354], [2.656, 5.812, 10.732], [4.31, 6.599, 7.234], [1.34, 6.401, 9.95], [3.308, 7.849, 6.944], [0.392, 2.045, 10.462], [1.16, 7.748, 9.034], [9.722, 1.189, 9.741], [7.058, 3.302, 5.834], [7.772, 8.564, 10.361], [3.173, 6.832, 11.805], [5.545, 3.432, 5.217], [0.199, 7.421, 7.73], [5.099, 4.637, 14.423], [4.075, 7.734, 19.922], [1.465, 5.723, 18.534], [3.627, 4.298, 22.122], [-0.255, 4.301, 23.596], [5.399, 3.252, 15.832], [2.565, 7.432, 18.291], [5.042, 6.053, 21.639], [2.513, 6.048, 21.834], [2.187, 0.796, 23.644], [6.823, 2.159, 15.126], [6.291, 2.547, 23.222], [2.704, 4.136, 18.198], [7.764, 6.048, 21.834], [6.292, 9.546, 23.222], [7.96, 10.554, 17.304], [3.624, 1.006, 20.029], [1.242, 1.494, 15.687], [7.436, 7.796, 23.646], [4.996, 4.301, 23.594], [5.04, 2.551, 21.637], [1.428, 10.117, 16.657], [1.042, 9.545, 23.224], [9.085, 7.957, 19.974], [9.266, 4.395, 19.936], [1.042, 6.047, 23.224], [3.628, 7.798, 22.123], [6.962, 6.748, 13.394], [1.393, 3.075, 19.124], [1.041, 2.547, 23.222], [-0.254, 0.8, 23.595], [9.379, 6.008, 17.776], [8.879, 4.298, 22.122], [8.878, 7.799, 22.122], [-0.255, 7.802, 23.598], [-0.209, 2.552, 21.638], [6.75, 4.616, 16.621], [0.492, 0.707, 18.21], [5.204, 5.851, 19.549], [-0.184, 6.307, 19.549], [2.514, 9.547, 21.834], [2.545, 9.555, 18.451], [10.119, 2.342, 19.287], [7.437, 0.796, 23.645], [5.156, 8.944, 17.64], [0.106, 9.584, 19.492], [3.869, 4.202, 19.991], [2.186, 7.794, 23.647], [2.513, 2.549, 21.833], [3.965, 5.918, 17.969], [7.763, 9.548, 21.834], [6.901, 6.237, 15.395], [2.188, 4.297, 23.648], [1.194, 7.827, 19.804], [8.877, 0.798, 22.121], [3.232, 10.036, 15.742], [7.951, 4.653, 18.29], [0.052, 9.69, 15.182], [3.627, 0.798, 22.121], [4.995, 0.802, 23.595], [-0.207, 6.052, 21.64], [7.764, 2.549, 21.832], [4.995, 7.801, 23.598], [4.434, 9.781, 19.419], [-0.208, 9.551, 21.638], [7.788, 7.722, 16.244], [5.984, 0.555, 19.259], [6.292, 6.047, 23.224], [5.042, 9.551, 21.639], [10.068, 8.811, 17.746], [1.724, 3.36, 13.753], [7.438, 4.297, 23.646], [5.186, 2.346, 19.538], [8.914, 2.904, 17.742], [6.41, 4.019, 19.474], [10.035, 7.375, 16.01], [4.72, 8.941, 13.341], [6.086, 10.201, 15.222], [8.806, 5.705, 14.73], [10.341, 10.021, 12.303], [8.526, 10.603, 13.952], [4.472, 2.902, 17.685], [8.724, 1.306, 16.038], [2.3, 9.538, 12.387], [9.274, 0.652, 20.056], [6.539, 0.644, 13.302], [4.113, 3.126, 12.777], [6.33, 2.62, 12.369], [4.799, 6.61, 13.122], [7.662, 8.723, 18.17], [6.865, 6.5, 18.781], [5.067, 7.215, 15.317], [4.819, 9.093, 15.732], [8.783, 6.274, 12.863], [4.31, 0.895, 12.527]]}, "run_times": ["melt and quench of 2 cells with the learned potential PET-MAD, 64 runs (166 atoms): 2,129 to 5,341 s each on 4 vCPUs (AMD EPYC, Intel Xeon).", "r²SCAN relaxation, 128 runs (166 atoms): 112 to 781 s each on 16 vCPUs (AMD EPYC, Intel Xeon).", "HSE06 single point, 4 runs (166 atoms): 390 to 720 s each on 16 vCPUs (AMD EPYC, Intel Xeon)."]}